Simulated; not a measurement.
{"formula": "Sr2Fe2O5", "space_group": "Ima2", "property": "electric field gradients and quadrupole couplings", "method": {"name": "r²SCAN+U (U = 2.5 eV on Fe)", "program": "dft", "known_error": "In our tests on 74 crystals, none a known magnet or with a U, 83 quadrupole couplings lay typically 10% from the measured ones, but small ones can be far off, and in four salts with nearly degenerate d orbitals Fe's Mössbauer splittings were mostly 1.6 to 3 times too large."}, "notes": ["The gradients are for atoms at rest. Vzz is the tensor's principal value of largest size. A coupling is the size of eQVzz/h, for the isotope's tabulated quadrupole moment Q (Stone, IAEA, INDC(NDS)-0833, 2021). A site's number counts its element's sites in the structure's order.", "The gradients are those of the magnetic state, whose order, uneven filling of the orbitals or slight distortion can give a site a gradient or an asymmetry that the structure's symmetry forbids. Where it makes a site's atoms differ, the largest is given. An NQR line leaves out the hyperfine field of that order, which would split it.", "The remaining notes are on the crystal's structure and ground state.", "In our tests on oxides, the gap in r²SCAN with a U missed measured ones by 0.5 eV on average, and was about as often too wide as too narrow.", "r²SCAN+U can choose the wrong magnetic order, or give one to a crystal that really has none."], "caution": "Some of these results are doubtful; see the notes after them.", "values": {"sites": {"Sr": {"Vzz_1e21_V_per_m2": 3.95, "asymmetry": 0.26, "isotope": "87Sr", "quadrupole_coupling_size_MHz": 29.1, "highest_NQR_line_MHz": 4.83}, "Fe1": {"Vzz_1e21_V_per_m2": 8.52, "asymmetry": 0.16}, "Fe2": {"Vzz_1e21_V_per_m2": -8.59, "asymmetry": 0.3}, "O1": {"Vzz_1e21_V_per_m2": 4.83, "asymmetry": 0.95, "Vzz_axis": "at 23° to its shortest bond (to Fe)", "isotope": "17O", "quadrupole_coupling_size_MHz": 2.99, "highest_NQR_line_MHz": 0.797}, "O2": {"Vzz_1e21_V_per_m2": 5.64, "asymmetry": 0.26, "Vzz_axis": "towards a neighbouring Fe", "isotope": "17O", "quadrupole_coupling_size_MHz": 3.49, "highest_NQR_line_MHz": 1.03}, "O3": {"Vzz_1e21_V_per_m2": 5.43, "asymmetry": 0.19, "Vzz_axis": "along a", "isotope": "17O", "quadrupole_coupling_size_MHz": 3.36, "highest_NQR_line_MHz": 1.0}}}, "structure": {"cell": {"a": 15.473, "b": 5.708, "c": 5.543}, "sites": [["Sr", "8c", 0.1087, 0.017, 0], ["Fe", "4a", 0, 0, 0.4953], ["Fe", "4b", 0.25, 0.5683, 0.0356], ["O", "4b", 0.25, 0.6408, 0.3698], ["O", "8c", 0.0086, 0.7474, 0.2468], ["O", "8c", 0.1397, 0.0514, 0.4808]], "relaxed_in": "r²SCAN+U (U = 2.5 eV on Fe)", "starting_structure": "a calculated one from the Materials Project"}, "ground_state": {"method": "r²SCAN+U", "program": "dft", "energy_above_hull_meV_per_atom": 0, "magnetic_order": "antiferromagnetic"}, "notes_on_the_results": {"notes": ["By Löwdin's projections, O1's p orbital along the axis of Vzz holds 1.64 electrons, and the two across it 1.74 each on average; O2's p orbital along the axis of Vzz holds 1.64 electrons, and the two across it 1.73 each on average; O3's p orbital along the axis of Vzz holds 1.64 electrons, and the two across it 1.73 each on average. These counts move charge from anions to cations, so they compare only between sites with like neighbours, and to about 0.03 electron. In our tests an imbalance of under 0.2 electron followed the gradient poorly.", "Where the asymmetry is near 1, Vzz's sign and axis say little."]}, "run_times": {"this_property": ["r²SCAN+U single point with electric field gradients (36 atoms, 80 k-points, spin-polarised): 51 s on 16 vCPUs (AMD EPYC).", "r²SCAN+U single point (36 atoms, 80 k-points, spin-polarised): 1.7 min on 16 vCPUs (AMD EPYC).", "Together these used 40 vCPU-minutes."]}}